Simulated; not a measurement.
{"formula": "LiCa2PuTe4", "space_group": "P2/m", "property": "orbital make-up of the electronic states", "method": {"name": "r²SCAN+rVV10, with Löwdin's projections of the states", "program": "our DFT code", "known_error": "In our tests on 61 crystals, our DFT code and VASP agreed within 0.05 eV on a centre and 1 point on a share nine times in ten, but another choice of orbitals often changes a share by 10 to 60% of itself, and typically moves a centre by 0.1 eV, or by 0.3 for an early metal's d and 0.7 for a metal's p."}, "notes": ["Our DFT code projects the states on free atoms' orbitals, made orthogonal by Löwdin's method, and our own script averages over energy, so counts and shares are approximate.", "A shell's centre is the mean energy of the middle 80% of its filled states, over all its element's atoms, and its marks are the means around their 10% and 90% points. Its count includes its share of the bonds, so a formally empty shell has one too.", "Energies are from the valence-band top, and states are counted down to −12 eV, or −17 for Pu 6d, Te 5s and Te 5p. A shell may have gaps between its marks, so its centre is a mean and needn't be a level. Weight in a distant band can pull a mark far out, and the centre too.", "In reality the 5f states of Pu are much changed by spin–orbit coupling and by correlation, which are left out, so their figures are only a rough guide.", "The shares of the highest filled and the lowest empty state are means over any states that are degenerate with them. Those within 0.3 eV can differ, since a flatter band nearby can outweigh that state.", "The rest of the states lies in shells that aren't named, such as most elements' outer s, or in no orbital, as between the atoms. Most metals' empty p shells aren't projected on, so their neighbours' counts and shares take in part of that weight.", "The empty d shell of Ca is projected on for the shares, and not for the counts.", "The d shells of Ca and Pu are wide enough to take in part of the neighbours' states, so their weight in the filled states can be too high.", "These states are calculated without spin–orbit coupling, which would split Te 5p.", "The remaining notes are on the crystal's structure and ground state.", "A partly filled 5f shell has several states in r²SCAN, and a calculation can end in one that is up to 0.1 eV per atom above the lowest, with another gap and another ranking of the magnetic orders.", "With moments on an open 5f shell, the gap in r²SCAN+rVV10 was typically one to two thirds of HSE06's in our tests, both without spin–orbit coupling, which may narrow them.", "r²SCAN+rVV10 can choose the wrong magnetic order, or give one to a crystal that really has none."], "caution": "The crystal's structure or ground state is in some doubt; see the notes after the results.", "values": {"filled_shells": {"Pu 6d": {"electrons_per_atom": 2.2, "centre_eV": null, "lower_mark_eV": null, "upper_mark_eV": -1.4}, "Pu 5f": {"electrons_per_atom": 5.4, "centre_eV": -0.87, "lower_mark_eV": -1.9, "upper_mark_eV": -0.4}, "Te 5s": {"electrons_per_atom": 1.7, "centre_eV": -10.42, "lower_mark_eV": -10.9, "upper_mark_eV": -9.7}, "Te 5p": {"electrons_per_atom": 5.0, "centre_eV": -2.0, "lower_mark_eV": -3.3, "upper_mark_eV": -0.8}}, "shares_within_0.3_eV_of_the_valence_band_top_percent": {"Te 5p": 59, "Pu 5f": 36, "Ca 3d": 3, "Pu 6d": 1, "the rest": 2}, "shares_within_0.3_eV_of_the_conduction_band_bottom_percent": {"Pu 5f": 87, "Te 5p": 7, "Ca 3d": 3, "Pu 6d": 1, "the rest": 1}, "shares_of_the_highest_filled_state_percent": {"Te 5p": 73, "Pu 5f": 25, "the rest": 1}, "shares_of_the_lowest_empty_state_percent": {"Pu 5f": 93, "Ca 3d": 4, "Te 5p": 2, "Te 5s": 1, "the rest": 1}}, "structure": {"cell": {"a": 7.639, "b": 4.486, "c": 7.662, "beta": 109.13}, "sites": [["Li", "1a", 0, 0, 0], ["Ca", "1f", 0, 0.5, 0.5], ["Ca", "1g", 0.5, 0, 0.5], ["Pu", "1e", 0.5, 0.5, 0], ["Te", "2m", 0.2471, 0, 0.7563], ["Te", "2n", 0.247, 0.5, 0.2442]], "relaxed_in": "r²SCAN+rVV10", "starting_structure": "a calculated one from the Alexandria database"}, "ground_state": {"method": "r²SCAN+rVV10", "program": "our DFT code", "energy_above_hull_meV_per_atom": 30, "magnetic_order": "antiferromagnetic"}, "notes_on_the_results": {"notes": ["Part of Pu 6d lies far down, among the s bands, which pull its lower mark down to −10.6 eV, and can pull its centre too, which comes out at −3.75 eV, so neither is given as a value.", "The remaining notes are on the crystal's structure and ground state.", "The ground state's moments on plutonium are the spins alone, without the orbital moments that spin–orbit coupling brings. The real moments on plutonium, and their order, may be quite different, or they may vanish."]}, "run_times": {"this_property": ["Our DFT code, r²SCAN+rVV10 single point with density of states, 2 runs (16 atoms, 4×4×4 k-mesh, 8×8×8 k-mesh for the density of states, spin-polarised): 5.9 to 6.1 min each on 16 vCPUs (Intel Xeon).", "Of these, the runs added for the analysis of the shells (methods run: r²SCAN+rVV10) used 98 vCPU-minutes.", "Of these, the runs added for the analysis of the band edges (methods run: r²SCAN+rVV10) used 94 vCPU-minutes.", "A calculation may also rest on runs that weren't added for it."]}}